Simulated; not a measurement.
{"formula": "La2SeCl2", "space_group": "R-3m", "property": "orbital make-up of the electronic states", "method": {"name": "r²SCAN+rVV10, with Löwdin's projections of the states", "program": "our DFT code", "known_error": "In our tests on 61 crystals, our DFT code and VASP agreed within 0.05 eV on a centre and 1 point on a share nine times in ten, but another choice of orbitals often changes a share by 10 to 60% of itself, and typically moves a centre by 0.1 eV, or by 0.3 for an early metal's d and 0.7 for a metal's p."}, "notes": ["Our DFT code projects the states on free atoms' orbitals, made orthogonal by Löwdin's method, and our own script averages over energy, so counts and shares are approximate.", "A shell's centre is the mean energy of the middle 80% of its filled states, over all its element's atoms, and its marks are the means around their 10% and 90% points. Its count includes its share of the bonds, so a formally empty shell has one too.", "Energies are from the Fermi level, and states are counted down to −12 eV, or −17 for La 5d, Se 4p and Cl 3p. A shell may have gaps between its marks, so its centre is a mean and needn't be a level. Weight in a distant band can pull a mark far out, and the centre too.", "Densities of states are of both spins, and are converged to about 5%, except beside narrow peaks and in dips. Those at the Fermi level are averaged over about 0.1 eV, so beside a steep edge they take in its tail.", "The rest of the states lies in shells that aren't named, such as most elements' outer s, or in no orbital, as between the atoms. Most metals' empty p shells aren't projected on, so their neighbours' counts and shares take in part of that weight.", "The d shell of La is wide enough to take in part of the neighbours' states, so its weight in the filled states and at the Fermi level can be too high.", "The f shell of La is empty in the free atom, so its count is mixed in from other states, and its weight in the filled states and at the Fermi level depends much on the projection.", "These states are calculated without spin–orbit coupling, which would split Se 4p."], "structure": {"cell": {"a": 4.229, "c": 28.15}, "sites": [["La", "6c", 0, 0, 0.3931], ["Se", "3a", 0, 0, 0], ["Cl", "6c", 0, 0, 0.2148]], "relaxed_in": "r²SCAN+rVV10", "starting_structure": "a calculated one from the Open Quantum Materials Database"}, "values": {"filled_shells": {"La 5d": {"electrons_per_atom": 1.9, "centre_eV": -3.47, "lower_mark_eV": -7.6, "upper_mark_eV": -0.3}, "La 4f": {"electrons_per_atom": 0.2, "centre_eV": -2.65, "lower_mark_eV": -5.6, "upper_mark_eV": -0.1}, "Se 4p": {"electrons_per_atom": 4.3, "centre_eV": -4.65, "lower_mark_eV": -5.7, "upper_mark_eV": -4.4}, "Cl 3p": {"electrons_per_atom": 5.4, "centre_eV": -5.72, "lower_mark_eV": -6.3, "upper_mark_eV": -4.9}}, "states_at_the_fermi_level_per_eV_per_atom": 0.44, "mean_states_per_eV_per_atom_in_ranges_from_the_fermi_level": {"−1.5 to 0 eV": 0.27, "−0.3 to 0 eV": 0.3, "0 to 0.3 eV": 0.55, "0 to 1.5 eV": 1.78}, "shares_at_the_fermi_level_percent": {"La 5d": 71, "La 4f": 19, "Cl 3p": 3, "Se 4p": 2, "the rest": 5}, "states_at_the_fermi_level_per_eV_per_atom_of_its_element": {"La 5d": 0.79, "La 4f": 0.21, "Se 4p": 0.038, "Cl 3p": 0.029}}, "ground_state": {"method": "r²SCAN+rVV10", "program": "our DFT code", "energy_above_hull_meV_per_atom": 35, "magnetic_order": "none"}, "notes_on_the_results": {"notes": ["Within 1.5 eV of the Fermi level the density of states, per eV and atom and averaged over about 0.1 eV, is highest (10.98) at the upper end of that range. Unaveraged, it is under 0.002, as in a gap or a very light band, from about −4.23 to −1.33 eV."]}, "run_times": {"this_property": ["Our DFT code, r²SCAN+rVV10 single point with density of states (5 atoms, 10×10×10 k-mesh, 18×18×18 k-mesh for the density of states): 30 s on 16 vCPUs (Intel Xeon)."]}}